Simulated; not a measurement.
{"material": "amorphous Zr₁O₁.₇₁N₀.₁₉ on 4H-SiC", "family": "amorphous insulators on GaN and silicon carbide", "design": {"channel": "4H-SiC", "host": "Zr", "guest": null, "share": 0.4, "nitrogen": 0.1}, "what": "one cell of amorphous Zr₁O₁.₇₁N₀.₁₉", "formula": "Zr34N6O59", "method": "Quenched from the melt with the learned potential PET-MAD, which also gave the vibrations, and relaxed with its cell in r²SCAN (our DFT code). The gap with vibrations is from one snapshot, so its difference from the gap at rest is noisy. A gap is at Γ. It passes over one filled level for every 20 anions, and up to as many empty ones that are spread over fewer than ten atoms. The optical permittivity is from r²SCAN in VASP.", "check_against_measurements": {"summary": "Barriers for holes were compared with 18 photoemission values from three groups, mostly of simple oxides on GaN. A change of insulator within one group's values was 0.63 eV off, against 1.03 eV for predicting no change, but among the metal oxides alone it was hardly better than predicting no change. Barriers for electrons failed the same check (1.6 eV off, no better than no change), and oxynitrides, the interface's own dipole and the other properties are unchecked.", "properties": {"barrier for holes": {"bar": "missed, with an error in a change of 0.63 eV, where 0.5 was allowed and predicting no change gives 1.03", "least_change_taken_as_resolved": "0.65 eV"}}, "failed": {"barrier for electrons": "an error in a change of 1.63 eV, against a bar of 0.50 and 1.60 for predicting no change"}}, "caveats": ["The hybrid's gaps of these glasses can miss those of real films by about 2 eV either way. Silica's is 9.9 eV against a measured 8.9 (Afanas'ev and Stesmans, 2000), and MgO's barriers on GaN are 2.3 eV for holes and 0.1 for electrons, against a measured 1.2 and 2.8 (Supardan and colleagues, 2019)."], "caution": "Some of these results are doubtful; see the notes after them.", "quench_ps": 13.8, "partly_crystallised": false, "density_g_cm3": 5.212, "optical_permittivity_zz": 4.754, "gap_ev": {"r2scan": 3.605, "hse06": 4.534, "dielectric_dependent_pbe0": 4.951, "dielectric_dependent_pbe0_with_vibrations": 4.471}, "cations": {"Zr": {"anions_around": 6.412, "median_bond_angstrom": 2.143}}, "largest_force_left_ev_angstrom": 0.053, "structure_from_learned_potential": {"lattice_angstrom": [[10.977, 0.0, 0.0], [0.0, 10.977, 0.0], [0.0, 0.0, 10.977]], "sites_fractional": [["Zr", 0.6285, 0.0104, 0.64], ["O", 0.9316, 0.5519, 0.7231], ["N", 0.4809, 0.1383, 0.1338], ["O", 0.3241, 0.0115, 0.9849], ["Zr", 0.0065, 0.4484, 0.3007], ["Zr", 0.6115, 0.7751, 0.8219], ["Zr", 0.2943, 0.1138, 0.158], ["Zr", 0.3729, 0.0968, 0.6262], ["O", 0.8857, 0.117, 0.049], ["O", 0.2872, 0.5615, 0.4256], ["O", 0.6202, 0.8164, 0.6417], ["Zr", 0.1326, 0.2034, 0.451], ["O", 0.303, 0.2737, 0.0444], ["O", 0.628, 0.2046, 0.374], ["O", 0.4647, 0.0087, 0.7625], ["Zr", 0.3545, 0.5389, 0.8312], ["Zr", 0.4615, 0.589, 0.3063], ["N", 0.2165, 0.797, 0.4614], ["Zr", 0.3441, 0.4225, 0.5337], ["O", 0.5653, 0.907, 0.2832], ["O", 0.9923, 0.5866, 0.4597], ["O", 0.2273, 0.0189, 0.7197], ["O", 0.4512, 0.6844, 0.7604], ["O", 0.6726, 0.9655, 0.8245], ["Zr", 0.8896, 0.9875, 0.4408], ["Zr", 0.1599, 0.041, 0.8889], ["O", 0.6807, 0.6032, 0.7474], ["O", 0.1214, 0.7511, 0.69], ["Zr", 0.5946, 0.7881, 0.1218], ["Zr", 0.5167, 0.0398, 0.9467], ["Zr", 0.0091, 0.7905, 0.8293], ["O", 0.3128, 0.9383, 0.2211], ["O", 0.9766, 0.3203, 0.6418], ["O", 0.8326, 0.815, 0.3292], ["Zr", 0.1272, 0.3135, 0.0328], ["Zr", 0.1266, 0.599, 0.0572], ["O", 0.1245, 0.3868, 0.4259], ["Zr", 0.1346, 0.915, 0.5803], ["O", 0.0342, 0.0784, 0.5671], ["N", 0.1666, 0.1842, 0.2752], ["Zr", 0.4981, 0.3217, 0.0705], ["O", 0.5052, 0.482, 0.4564], ["O", 0.1181, 0.1179, 0.0575], ["O", 0.1498, 0.8631, 0.9331], ["O", 0.1495, 0.4499, 0.1587], ["Zr", 0.5872, 0.3443, 0.7628], ["Zr", 0.7628, 0.2606, 0.4672], ["O", 0.7258, 0.4108, 0.8862], ["O", 0.6807, 0.2858, 0.1128], ["N", 0.4799, 0.7317, 0.4528], ["O", 0.9582, 0.3128, 0.1569], ["O", 0.2841, 0.2534, 0.5684], ["Zr", 0.8146, 0.9772, 0.954], ["O", 0.9622, 0.8597, 0.5449], ["O", 0.9855, 0.9877, 0.8156], ["Zr", 0.8204, 0.2868, 0.0015], ["Zr", 0.5433, 0.6196, 0.5978], ["O", 0.4746, 0.4414, 0.9189], ["O", 0.2096, 0.505, 0.6673], ["O", 0.089, 0.2263, 0.8385], ["O", 0.8437, 0.4154, 0.3986], ["N", 0.6631, 0.9682, 0.0637], ["O", 0.9422, 0.1919, 0.3951], ["O", 0.979, 0.6065, 0.2018], ["O", 0.7139, 0.635, 0.5074], ["O", 0.2566, 0.0342, 0.4811], ["Zr", 0.1517, 0.6386, 0.5295], ["O", 0.2845, 0.6575, 0.9703], ["Zr", 0.9832, 0.1252, 0.2122], ["Zr", 0.3047, 0.8256, 0.0573], ["O", 0.4201, 0.727, 0.1741], ["Zr", 0.8077, 0.5786, 0.8801], ["N", 0.4531, 0.4552, 0.682], ["Zr", 0.6622, 0.7911, 0.4117], ["O", 0.1558, 0.7538, 0.1518], ["O", 0.7238, 0.3803, 0.6106], ["O", 0.826, 0.7839, 0.8296], ["Zr", 0.8403, 0.5216, 0.5576], ["O", 0.7966, 0.1193, 0.5959], ["O", 0.1889, 0.4533, 0.9092], ["Zr", 0.3693, 0.8849, 0.3969], ["O", 0.5478, 0.1955, 0.6469], ["O", 0.8118, 0.0628, 0.2692], ["O", 0.8095, 0.1732, 0.846], ["O", 0.5446, 0.2169, 0.8971], ["O", 0.0259, 0.9591, 0.3012], ["O", 0.4592, 0.4451, 0.196], ["O", 0.7102, 0.9575, 0.4758], ["Zr", 0.9738, 0.7987, 0.2158], ["O", 0.6824, 0.6823, 0.9852], ["O", 0.4772, 0.9916, 0.5193], ["Zr", 0.9388, 0.156, 0.7178], ["O", 0.9181, 0.8619, 0.0584], ["O", 0.9928, 0.6426, 0.9376], ["Zr", 0.0594, 0.4208, 0.7704], ["O", 0.9578, 0.4083, 0.9353], ["O", 0.4856, 0.8347, 0.9668], ["Zr", 0.6317, 0.0773, 0.2342], ["O", 0.6305, 0.6674, 0.2605]]}, "structure_after_r2scan": {"lattice_angstrom": [[10.986, 0.05, 0.25], [0.05, 11.216, -0.175], [0.25, -0.175, 10.687]], "sites_fractional": [["Zr", 0.6264, 0.0147, 0.6431], ["O", 0.9375, 0.5381, 0.7176], ["N", 0.4831, 0.1369, 0.146], ["O", 0.3258, 0.0106, 0.9862], ["Zr", 0.0064, 0.4592, 0.3053], ["Zr", 0.6274, 0.7716, 0.8151], ["Zr", 0.2942, 0.1103, 0.1652], ["Zr", 0.3709, 0.0956, 0.6195], ["O", 0.8778, 0.1226, 0.0589], ["O", 0.2904, 0.5597, 0.4248], ["O", 0.6285, 0.816, 0.6332], ["Zr", 0.1272, 0.2169, 0.4601], ["O", 0.3083, 0.2609, 0.0433], ["O", 0.6089, 0.2112, 0.3802], ["O", 0.4626, 0.0157, 0.7629], ["Zr", 0.3609, 0.5321, 0.8325], ["Zr", 0.4614, 0.5903, 0.3027], ["N", 0.2129, 0.7902, 0.4574], ["Zr", 0.3464, 0.4205, 0.5271], ["O", 0.5556, 0.8991, 0.2901], ["O", 0.9867, 0.5896, 0.4604], ["O", 0.2246, 0.0236, 0.7159], ["O", 0.469, 0.6722, 0.7679], ["O", 0.6733, 0.9644, 0.8243], ["Zr", 0.8865, 0.9923, 0.4424], ["Zr", 0.161, 0.038, 0.8936], ["O", 0.7013, 0.5992, 0.7294], ["O", 0.1132, 0.7565, 0.6886], ["Zr", 0.5936, 0.7872, 0.1216], ["Zr", 0.5173, 0.0383, 0.95], ["Zr", 0.0053, 0.7937, 0.8435], ["O", 0.3096, 0.9373, 0.219], ["O", 0.0036, 0.3044, 0.6428], ["O", 0.8233, 0.8249, 0.3177], ["Zr", 0.1378, 0.3097, 0.0396], ["Zr", 0.127, 0.5961, 0.0578], ["O", 0.1226, 0.3959, 0.4326], ["Zr", 0.1292, 0.913, 0.5777], ["O", 0.035, 0.0752, 0.5622], ["N", 0.164, 0.1964, 0.2776], ["Zr", 0.4989, 0.3174, 0.0757], ["O", 0.5085, 0.4815, 0.4468], ["O", 0.1177, 0.1172, 0.0646], ["O", 0.1567, 0.8652, 0.9323], ["O", 0.1509, 0.4536, 0.1631], ["Zr", 0.5868, 0.3377, 0.7628], ["Zr", 0.7585, 0.2556, 0.4554], ["O", 0.7261, 0.4078, 0.8789], ["O", 0.6796, 0.3112, 0.1141], ["N", 0.4767, 0.7263, 0.4599], ["O", 0.9609, 0.3171, 0.1561], ["O", 0.2888, 0.2527, 0.5612], ["Zr", 0.8124, 0.9879, 0.9555], ["O", 0.9573, 0.8647, 0.5369], ["O", 0.989, 0.9899, 0.816], ["Zr", 0.8229, 0.292, 0.0047], ["Zr", 0.5449, 0.6108, 0.5921], ["O", 0.4745, 0.4293, 0.9176], ["O", 0.2134, 0.5084, 0.6705], ["O", 0.0867, 0.2282, 0.8538], ["O", 0.8427, 0.4125, 0.3973], ["N", 0.664, 0.9675, 0.0735], ["O", 0.9457, 0.1982, 0.4035], ["O", 0.9785, 0.6122, 0.2009], ["O", 0.7129, 0.6312, 0.491], ["O", 0.2598, 0.0255, 0.4746], ["Zr", 0.1488, 0.636, 0.5309], ["O", 0.2863, 0.6562, 0.968], ["Zr", 0.9803, 0.1369, 0.217], ["Zr", 0.3051, 0.8246, 0.0539], ["O", 0.4162, 0.729, 0.178], ["Zr", 0.8128, 0.567, 0.8774], ["N", 0.4554, 0.4481, 0.6768], ["Zr", 0.6584, 0.7924, 0.4197], ["O", 0.1523, 0.7558, 0.1497], ["O", 0.725, 0.3732, 0.6102], ["O", 0.8271, 0.7834, 0.8234], ["Zr", 0.8305, 0.5226, 0.5607], ["O", 0.798, 0.1203, 0.596], ["O", 0.1926, 0.448, 0.9136], ["Zr", 0.3684, 0.8776, 0.3931], ["O", 0.5471, 0.1911, 0.6451], ["O", 0.8005, 0.0947, 0.2902], ["O", 0.8094, 0.1692, 0.8513], ["O", 0.5528, 0.2096, 0.9023], ["O", 0.0147, 0.9669, 0.2872], ["O", 0.4409, 0.4447, 0.1948], ["O", 0.7032, 0.9652, 0.469], ["Zr", 0.9701, 0.8043, 0.205], ["O", 0.6841, 0.6779, 0.9804], ["O", 0.478, 0.9838, 0.5182], ["Zr", 0.9431, 0.1528, 0.7189], ["O", 0.9229, 0.8655, 0.0411], ["O", 0.9979, 0.6408, 0.9355], ["Zr", 0.0654, 0.4174, 0.7733], ["O", 0.9474, 0.4203, 0.9333], ["O", 0.4913, 0.8361, 0.9657], ["Zr", 0.6216, 0.068, 0.2541], ["O", 0.6284, 0.6686, 0.2554]]}, "notes_on_the_results": {"known_limit": "Against 12 measured cases on GaN and SiC, ten of this method's conduction edges were within about 0.8 eV, as often high as low. MgO's was about 3 eV too low, and that of an oxide of Al and Ti 1.5 eV too high. So a change in the barrier for electrons between insulators was no better than predicting none. "}, "run_times": ["r²SCAN and HSE06 on the channel's crystal in our DFT code (8 atoms): 8 s on 16 vCPUs (Intel Xeon).", "melt, quench and vibrations of the glass with PET-MAD, 6 runs (99 atoms): 1,173 to 2,043 s each on 4 vCPUs (AMD EPYC, Intel Xeon).", "r²SCAN relaxation of the glass in our DFT code, 6 runs (99 atoms): 108 to 392 s each on 16 vCPUs (AMD EPYC).", "levels of the glass in our DFT code, once with HSE06 and twice with dielectric-dependent PBE0, 6 runs (99 atoms): 217 to 528 s each on 16 vCPUs (AMD EPYC, Intel Xeon).", "melt and quench of the insulator on the channel with PET-MAD, 10 runs (275 atoms): 702 to 2,005 s each on 16 vCPUs (AMD EPYC, Intel Xeon).", "r²SCAN relaxation of the stack in our DFT code, 10 runs (371 atoms): 228 to 626 s each on 16 vCPUs (AMD EPYC, Intel Xeon)."]}